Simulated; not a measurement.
{"formula": "YGaGe", "space_group": "Cc", "property": "relaxed structure and formation energy", "method": {"name": "r²SCAN", "program": "dft", "known_error": "On alloys and other crystals with few anions or none in our tests, it missed measured formation enthalpies by 0.05 eV per atom and volumes by 1.5% on average. Its competing phases and elements may have used any of our builds. Put on one zero, their energies agreed within 0.13 meV per atom in nine of ten, but about one magnetic run in fifty ended in another state."}, "notes": ["A learned potential took the relaxation's first steps, and DFT finished it. No distortion of lower symmetry was looked for, except any that an order of spins or orbitals brings, so the crystal may be unstable against one.", "The hull is built from a list of measured and predicted phases of these elements, in the same method. Most of those were relaxed by a learned potential and then loosely by DFT, which in a few left the potential's cell as it was.", "In our tests the cohesive energies of 22 transition metals missed by 0.4 eV per atom on average, and a compound carries its elements' errors in proportion.", "The states at the Fermi level are averaged over about 0.1 eV.", "The formation energy is relative to hcp Y (ferromagnetic in r²SCAN, unlike the real metal; the moments lower that metal by about 40 meV per Y atom), α-Ga and diamond Ge."], "values": {"formation_energy_eV_per_atom": -0.717, "energy_above_hull_meV_per_atom": 19, "cohesive_energy_eV_per_atom": 4.33, "band_gap_eV": 0.0, "states_at_fermi_level_per_eV_per_atom": 0.11, "unenhanced_sommerfeld_coefficient_mJ_per_K2_per_mol_of_atoms": 0.25, "density_g_per_cm3": 6.17, "volume_Å3_per_atom": 20.74, "magnetic_order": "none", "dimensions_of_bonding": 3, "is_polar": true, "nearest_neighbours_Å": {"Ga–Ge": 2.41, "Y–Ga": 2.97}, "neighbours": {"Y": "6 Ga at 2.97 to 3.39 Å and 6 Ge at 3.01 to 3.36 Å", "Ga": "3 Ge (1 at 2.41, 1 at 2.45 and 1 at 2.46 Å) and 6 Y at 2.97 to 3.39 Å", "Ge": "3 Ga (1 at 2.41, 1 at 2.45 and 1 at 2.46 Å) and 6 Y at 3.01 to 3.36 Å"}, "shortest_distances_of_other_pairs_Å": {"Ga–Ga": 3.99}, "lowest_mixture_of_other_formulas": [{"formula": "Y2Ga3Ge", "space_group": "Pmm2", "share_of_atoms": 0.5, "formation_energy_eV_per_atom": -0.758, "structure_is_from": "Alexandria"}, {"formula": "Y4Ga2Ge5", "space_group": "P2/m", "share_of_atoms": 0.458, "formation_energy_eV_per_atom": -0.778, "structure_is_from": "Alexandria"}, {"formula": "Ge", "share_of_atoms": 0.042}], "energy_above_that_mixture_meV_per_atom": 19}, "structure": {"cell": {"a": 5.914, "b": 5.889, "c": 7.711, "beta": 112.08}, "sites": [["Y", "4a", 0, 0.1144, 0], ["Ga", "4a", 0.1154, 0.4131, 0.6662], ["Ge", "4a", 0.3875, 0.1039, 0.8333]], "relaxed_in": "r²SCAN", "before_relaxation": {"source": "a calculated one from the Alexandria database", "space_group": "Cc", "cell": {"a": 5.951, "b": 5.911, "c": 7.784, "beta": 111.88}, "sites": [["Y", "4a", 0, 0.111, 0], ["Ga", "4a", 0.1188, 0.4178, 0.666], ["Ge", "4a", 0.3836, 0.1006, 0.8332]]}}, "notes_on_the_results": {"notes": ["Another structure of this formula, one built by analogy with a form of CeGaGe, in space group I4_1md, lies 12 meV per atom above the crystal.", "No lower state came from starting with parallel spins.", "It has no gap, as the valence and conduction bands overlap, by at least 0.36 eV."]}, "run_times": {"relaxation_and_ground_state": ["The learned potential PET-MAD, first guess at the structure, which DFT may not use (6 atoms): 10 s on 4 vCPUs (AMD EPYC).", "r²SCAN single point, 6 runs (6 atoms): from 9 s (240 k-points, light settings) to 35 s (240 k-points, spin-polarised, light settings) on 4 vCPUs (Intel Xeon), summing to 2.2 min.", "r²SCAN relaxation (6 atoms, 144 k-points, 6 steps): 27 s on 4 vCPUs (Intel Xeon).", "r²SCAN relaxation (6 atoms, 700 k-points, 5 steps): 27 s on 16 vCPUs (Intel Xeon).", "r²SCAN single point with band energies, 2 runs (6 atoms, 384 k-points): 21 s (bands at 496 k-points) and 61 s (bands at 1,744 k-points) on 16 vCPUs (Intel Xeon).", "r²SCAN single point with band energies, 2 runs (6 atoms, 384 k-points): 32 s (bands at 44 k-points) and 34 s (bands at 45 k-points) on 4 vCPUs (Intel Xeon).", "Together these used 45 vCPU-minutes."]}}